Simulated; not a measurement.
{"formula": "CsMoO2F3", "space_group": "Imma", "property": "refractive index and optical absorption", "method": {"name": "r²SCAN by independent particles, moved to HSE06's gap, without excitons, local fields, phonons or spin–orbit coupling", "program": "dft", "known_error": "In our tests on 54 crystals with direct gaps over 1.2 eV, it missed the refractive index measured below the gap by 3% on average, while Abbe numbers were about a quarter too high, and absorption near the edge was often only half the measured."}, "notes": ["The onsets share the error of HSE06's gap. In our tests on 35 oxides of early transition metals to which it gave over 4 eV, HSE06's gap was always wider than the measured one, mostly an edge of absorption, by 1.0 eV on average.", "Coordinates of k are in the reciprocal axes of the conventional cell.", "The remaining notes are on the crystal's structure and ground state.", "In a wide-gap oxide of Ti, V, Nb, Ta, Mo or W, the gap in r²SCAN is typically 0 to 15% below the measured edge of absorption, by our tests."], "structure": {"cell": {"a": 5.615, "b": 6.411, "c": 14.268}, "sites": [["Cs", "4e", 0, 0.25, 0.6299], ["Mo", "4e", 0, 0.25, 0.135], ["O", "8i", 0.2355, 0.25, 0.0605], ["F", "4c", 0.25, 0.25, 0.25], ["F", "8h", 0, 0.0394, 0.8333]], "relaxed_in": "r²SCAN", "starting_structure": "a measured one from the Crystallography Open Database"}, "values": {"refractive_index_at_long_wavelengths": 1.69, "electronic_permittivity": 2.86, "refractive_index_at_589_nm": 1.72, "refractive_index_at_589_nm_by_polarisation": {"along a": 1.84, "along b": 1.6, "along c": 1.7}, "birefringence_at_long_wavelengths": 0.218, "birefringence_at_589_nm": 0.24, "abbe_number": 37, "onset_of_direct_absorption_at_1_per_μm_eV": 5.5, "onset_above_band_gap_eV": 0.35, "onset_of_direct_absorption_at_10_per_μm_eV": 5.55, "direct_absorption_at_589_nm_per_μm": 0, "efficiency_of_an_ideal_solar_cell_0.5_μm_thick_by_direct_absorption_percent": 0.0}, "ground_state": {"method": "r²SCAN", "program": "dft", "energy_above_hull_meV_per_atom": 0, "magnetic_order": "none"}, "notes_on_the_results": {"notes": ["Every transition is moved up by 1.23 eV, which makes the least direct gap 5.18 eV, as in HSE06. The band gap in HSE06 is 5.15 eV, and without phonons nothing is absorbed between the two.", "The transition across r²SCAN's least direct gap, at the zone-boundary point k = (0, 0.5, 0.5), is forbidden or nearly so: its Kane energy 2|p|²/m is under 0.01 eV. The first transition at that point whose mean Kane energy is 1 eV or more lies 1.23 eV higher.", "Direct absorption that is under 1 per μm, but can still matter in a thick piece, begins at the least direct gap of 5.18 eV.", "Some polarisation reaches 1 per μm at 5.49 eV, and at 6.28 eV all of them do, a spread of 0.79 eV. By axis, it is first reached at 5.49 eV along a, 5.65 eV along b and 6.27 eV along c.", "Up to 12 eV, the mean ε₂, smoothed, has 5 peaks, of which the lowest in energy and the most prominent are 0.90 at 5.6 eV, 5.1 at 7.0 eV, 2.9 at 9.6 eV and 3.6 at 11.1 eV."]}, "run_times": {"this_property": ["HSE06 single point with band energies (14 atoms, 32 k-points, bands at 5 k-points): 21 s on 16 vCPUs (AMD EPYC).", "r²SCAN single point with independent-particle optics, 2 runs (14 atoms, 75 k-points): 10 s (1 k-point for the optics, 38 empty bands) and 3.0 min (61 empty bands) on 4 vCPUs (AMD EPYC).", "Together these used 18 vCPU-minutes."]}}